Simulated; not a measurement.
{"formula": "C13H11Cl2N2Sb", "space_group": "P2_1/m", "property": "Bader charges", "method": {"name": "r²SCAN+rVV10, with Bader's analysis of the density", "program": "our DFT code", "known_error": "In our tests on over 100 crystals, our DFT code's and VASP's mean charges of an element differed by 0.01 e in the median, and by about 0.3 e at most, in perchlorates, where our DFT code's match a calculation with all the electrons."}, "notes": ["Sites are numbered by element in the order of the structure's list, and are given only where an element's atoms differ by 0.05 e or more.", "A Bader charge is not an oxidation state: in a salt it's usually smaller, and in an alloy it also counts how the atoms share the space.", "Our own script averages the atoms' charges, and gives any maximum of the density on a bond between two like atoms of a non-metal or metalloid to those atoms.", "The values leave out spin–orbit coupling.", "The remaining notes are on the crystal's structure and ground state.", "In a crystal of molecules, the gap in r²SCAN+rVV10 was typically 35 to 45% narrower than by G₀W₀ in our tests."], "values": {"mean_charges_e": {"N": -1.37, "H": 0.09, "C": 0.12, "Sb": 1.54, "Cl": -0.7}, "charges_of_unlike_sites_e": {"H1": 0.03, "H2": 0.11, "H3": 0.06, "H4": 0.15, "H5": 0.09, "H6": 0.1, "C1": -0.45, "C2": 0.0, "C3": 0.51, "C4": 0.54, "C5": -0.02, "C6": 0.0, "C7": -0.03}, "mean_basin_volumes_Å3": {"N": 13.0, "H": 6.4, "C": 10.5, "Sb": 21.0, "Cl": 33.4}}, "structure": {"cell": {"a": 5.364, "b": 15.98, "c": 7.607, "beta": 96.16}, "sites": [["N", "4f", 0.1335, 0.1648, 0.1403], ["H", "2e", 0.1674, 0.25, 0.6466], ["H", "4f", 0.0087, 0.5333, 0.2436], ["H", "4f", 0.0302, 0.6941, 0.2196], ["H", "4f", 0.2815, 0.0525, 0.0701], ["H", "4f", 0.3066, 0.5383, 0.5891], ["H", "4f", 0.4905, 0.6726, 0.4951], ["C", "2e", 0.084, 0.25, 0.7711], ["C", "4f", 0.0082, 0.5342, 0.7554], ["C", "4f", 0.0287, 0.7053, 0.765], ["C", "4f", 0.146, 0.0818, 0.1465], ["C", "4f", 0.1807, 0.5739, 0.663], ["C", "4f", 0.194, 0.6617, 0.6646], ["C", "4f", 0.366, 0.7075, 0.5713], ["Sb", "2e", 0.3882, 0.25, 0.9771], ["Cl", "4f", 0.4736, 0.6088, 0.1736]], "relaxed_in": "r²SCAN+rVV10", "starting_structure": "a measured one from the Crystallography Open Database"}, "ground_state": {"method": "r²SCAN+rVV10", "program": "our DFT code", "energy_above_hull_meV_per_atom": 206, "magnetic_order": "none"}, "run_times": {"this_property": ["Our DFT code, r²SCAN+rVV10 single point with Bader charges (58 atoms, 72 k-points): 28 s on 16 vCPUs (AMD EPYC)."]}}